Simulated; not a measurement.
{"step": "Si• + H₂S → Si–SH + H", "site": "a dangling bond on Si, backed by three O", "place": "2.6 Å into the amorphous SiO₂ from interface 1, Si(001) under SiO₂", "stack": "SiO₂ on Si(001) (model 2)", "series": ["a molecule that passivates one dangling bond and frees an H atom (at H141, a dangling bond on Si, backed by three O) in a stack of SiO₂ on Si(001) (model 2), by the molecule", "the step X• + H₂S → X–SH + H (X is the site's own atom), at the dangling bonds in a stack of SiO₂ on Si(001) (model 2)"], "model": "The clean cell has 257 atoms and is 12.2 × 12.2 Å in the plane. It repeats 18 Å of Si and 12 Å of amorphous SiO₂, with no vacuum. In the plane the Si has r²SCAN's lattice constant (a = 5.444 Å). The film is one small, fully bonded network of about 2.2 g/cm³, which stands in for the glass. The channel's atoms with one, two and three bonds to O number 5, 4 and 3 at interface 1, and 3, 4 and 5 at interface 2. The cell is one of 48 networks that were annealed by switching bonds under a model of springs, with six H atoms on chosen sorts of site. The learned potential PET-MAD relaxed the lowest, and r²SCAN chose among eight for a low energy, a clean gap, a small field in the channel and a usual density. The cell was aged until 47 anneals and pushes with PET-MAD proposed nothing that r²SCAN put 0.01 eV lower. r²SCAN then relaxed its atoms and its period. A real interface has many local structures, and this is only one.", "method": "Plane-wave PAW DFT in our DFT code, with waves that fade out about a cutoff of 510 eV and end at 561, the one k-point (¼, ¼, ¼) and 0.01 eV of Gaussian smearing. A model of springs sketched routes for this step, with its possible partners and the sides from which they meet. PET-MAD and another learned potential followed those, and proposed 5 routes. The meta-GGA r²SCAN took a single point at each one's top, and relaxed the ends of each, with all atoms free in a fixed lattice. It ran a climbing-image nudged elastic band of five inner images on 1 of them. That path dipped under an end, so it was run again from the dip. The screened hybrid HSE06 then relaxed that route's ends and band again. The values in the double range-separated hybrid HISS and the long-range corrected hybrid LC-ωPBE are single points on HSE06's structures. The values in r²SCAN+rVV10 and the GGA RPBE are single points on r²SCAN's structures. The periodic images of each stage's fitted dipole are removed by this study's own model of layered dielectrics. Every functional's start, top and end were solved with a search for lower electronic states. This is one step at one site of one model, and another mechanism can be lower. The energies have no vibrations, tunnelling or temperature.", "known_errors": "Against 10 measured activation energies of H₂'s reaction with dangling bonds and of the H's loss, with zero-point terms, HSE06 was 0.35 eV off on average (16% of their size). That missed our marks, but beat predicting no change between like cases. The others' mean misses were: HISS 0.36 eV (17%), r²SCAN 0.39 eV (18%). At the Si and Ge of a channel, its barriers counted from H₂ in the gas were on average 0.33 eV too low (21%), and its energies to free an H atom 0.48 eV too high (18%). Some of the measured barriers count from H₂ dissolved in the oxide, which could move that first error by 0.1 eV (6%) either way. Those are all in Si, SiGe, SiC or SiO₂, and no other material's, passivant's or step's energy was checked. In 162 cases drawn at random, a wider search from another seed found a top over 0.1 eV lower in r²SCAN for 11, by up to 1.05 eV (65% of its barrier). In 124 cases, VASP's r²SCAN barrier on the same structures differed by 0.01 eV on average (0.9%). A site alone was relaxed once from the clean stack's structure, with no search for lower forms. ", "notes": ["In HSE06 and r²SCAN the step between the relaxed ends differs from its name, as Si140–S258 is bonded at both ends.", "In HSE06 and r²SCAN the H that is given off ends bonded to H134, and not as a free atom.", "In HSE06 the program warned that an end may lie above its minimum, which would make the barrier from it too low.", "In HSE06, HISS, r²SCAN, r²SCAN+rVV10 and RPBE the start has an electron in the stack's own bands, or on atoms further from the site. Its energy then may depend on this thin cell, so no barrier or reaction energy uses it.", "In HSE06 and HISS the top has an electron in the stack's own bands, or on atoms further from the site. Its energy then may depend on this thin cell, so no barrier or reaction energy uses it.", "In LC-ωPBE the start has spin or a change of bonds elsewhere in the stack. Its energy then depends on this thin cell, so no barrier or reaction energy uses it.", "In LC-ωPBE the top has spin or a change of bonds elsewhere in the stack. Its energy then depends on this thin cell, so no barrier or reaction energy uses it."], "conventions": "The reaction energy is the end's less the start's. Each is this route's own local minimum, with the reactants or the products side by side, and their lowest form can lie well under it. Atoms keep their numbers in the clean stack, but for added ones and the site's own H, which follow those, and z runs across the layers. Each near atom is given in one periodic image, so a bond may cross the cell's edge. An IAO charge is an atom's charge in our DFT code's intrinsic atomic orbitals.", "bonds_in_HSE06": {"broken": ["Si133–H134", "S258–H260"], "formed": ["H134–H260"]}, "reverse_barrier_eV": {"r²SCAN": 1.18, "r²SCAN+rVV10": 1.18, "RPBE": 1.19}, "eV over the neutral dangling bond alone and H₂S in the gas": {"top": {"r²SCAN": 0.89, "r²SCAN+rVV10": 0.58, "RPBE": 1.84}, "end": {"HSE06": -0.06, "HISS": -0.19, "LC-ωPBE": -0.17, "r²SCAN": -0.29, "r²SCAN+rVV10": -0.6, "RPBE": 0.65}}, "paths": {"HSE06": {"distance_along_it_angstrom": [0.0, 1.55, 3.15, 4.66, 6.39, 7.51, 8.29], "uncorrected_energy_eV": [0.0, -0.01, 0.21, -0.44, -0.78, -0.77, -0.8], "lengths_angstrom": {"Si133–H134": [1.49, 1.5, 1.7, 2.13, 2.66, 3.21, 2.73], "H134–H260": [2.67, 2.01, 0.91, 0.77, 0.75, 0.74, 0.75], "S258–H260": [1.35, 1.35, 1.77, 2.7, 3.57, 3.67, 3.73]}}, "r²SCAN": {"distance_along_it_angstrom": [0.0, 1.08, 1.92, 2.87, 3.48, 4.51, 5.42], "uncorrected_energy_eV": [0.0, 0.01, 0.35, 0.08, -0.58, -0.78, -0.83], "lengths_angstrom": {"Si133–H134": [1.49, 1.5, 1.5, 1.53, 2.13, 2.57, 2.76], "H134–H260": [2.73, 2.33, 2.06, 1.47, 0.77, 0.75, 0.75], "S258–H260": [1.35, 1.35, 1.66, 2.8, 3.06, 3.43, 3.8]}}}, "hydrogen's_vibrations_in_r²SCAN": {"moving_atoms_with_all_others_held": ["H134", "H260"], "harmonic_modes_per_cm": {"start": [664, 802, 824, 854, 2120, 2603], "top": ["872i", 360, 634, 811, 863, 2023], "end": [106, 202, 294, 326, 425, 4290]}, "zero_point_energy_to_add_eV": {"barrier": {"H": -0.197, "D": -0.139}, "reverse_barrier": {"H": -0.059, "D": -0.042}, "reaction_energy": {"H": -0.138, "D": -0.098}}}, "rates": {"about": "Estimates as (kT/h) exp(−barrier/kT), with any zero-point term above, and with no entropy or tunnelling. They are for atoms that already lie as at that end, so the supply of a reactant isn't in them. A barrier under 0.15 eV has none, nor has a path with no top between its ends, or an end that is held or that lies over a dip. The isotope ratio is from the harmonic partition functions of the modes above. An error of 0.1 eV is a factor of 18 at 125 °C, and of 6 at 400 °C.", "reverse at 125 °C": {"log10_per_second": {"r²SCAN": -1.3, "r²SCAN+rVV10": -1.3, "RPBE": -1.4}, "spread_in_decades": 0.1, "rate_over_that_with_D_for_every_moving_H": 3.2}, "reverse at 400 °C": {"log10_per_second": {"r²SCAN": 4.8, "r²SCAN+rVV10": 4.8, "RPBE": 4.7}, "spread_in_decades": 0.1, "rate_over_that_with_D_for_every_moving_H": 2.4}}, "electrons_in_HSE06": {"gap of Si, eV": 1.13, "start": {"iao_charges": {"S258": 0.15, "H259": 0.17, "H260": 0.18, "Si140": 1.66}, "hirshfeld_spins": {"Si120": 0.02, "Si115": 0.02, "Si166": 0.01, "Si88": 0.01}}, "top": {"iao_charges": {"S258": -0.14, "H259": 0.16, "H260": 0.14, "Si140": 1.61}, "hirshfeld_spins": {"Si120": 0.06, "Si115": 0.05, "Si133": 0.04, "Si126": 0.03}}, "end": {"iao_charges": {"S258": -0.3, "H259": 0.14, "H260": 0.03, "Si140": 1.59}, "hirshfeld_spins": {"Si133": 0.47, "Si126": 0.14}, "localised orbitals over the valence edge of Si": [{"eV": -0.04, "spin": "up", "filling": 1.0, "largest_shares": {"Si133": 0.36, "Si126": 0.15, "O234": 0.06, "H134": 0.06}}]}}, "ends_in_HSE06": {"start": [{"atom": "S258", "bonds_angstrom": {"H260": 1.346, "H259": 1.347, "Si140": 2.187}, "bond_angles_degrees": [91.9, 94.0, 95.8]}, {"atom": "H259", "bonds_angstrom": {"S258": 1.347}}, {"atom": "H260", "bonds_angstrom": {"S258": 1.346}}, {"atom": "Si140", "bonds_angstrom": {"O244": 1.57, "O224": 1.577, "O200": 1.585, "S258": 2.187}, "bond_angles_degrees": [95.7, 102.4, 108.3, 112.1, 116.5, 118.6]}], "end": [{"atom": "S258", "bonds_angstrom": {"H259": 1.34, "Si140": 2.064}, "bond_angles_degrees": [91.0]}, {"atom": "H259", "bonds_angstrom": {"S258": 1.34}}, {"atom": "H260", "bonds_angstrom": {"H134": 0.749}}, {"atom": "Si140", "bonds_angstrom": {"O244": 1.602, "O224": 1.605, "O200": 1.611, "S258": 2.064}, "bond_angles_degrees": [108.4, 108.9, 109.5, 109.6, 110.1, 110.3]}]}, "near_atoms_in_HSE06_angstrom": {"start": {"H260": [0.73, 0.85, 1.26], "H134": [-0.38, -0.71, -0.59], "S258": [0.45, 2.14, 1.52], "H259": [1.69, 2.43, 1.97], "Si133": [-0.15, -1.55, -1.79], "O244": [-0.22, 1.72, -1.18], "Si140": [0.82, 2.72, -0.55], "Si146": [-1.45, 1.58, -2.27], "O211": [2.61, 0.2, -1.96], "O197": [-2.78, 1.64, 1.19], "O200": [2.37, 2.41, -0.72], "O250": [0.83, 0.61, 3.82], "Si157": [3.26, 1.67, -1.9], "O246": [-1.11, -4.03, 0.83], "O224": [0.5, 4.25, -0.71], "O203": [-1.08, -1.12, 3.91], "O245": [-1.66, 1.39, 3.61], "O240": [3.28, 0.76, 2.77], "Si158": [-0.68, 0.37, 4.37], "O209": [-1.54, 3.02, -2.95], "Si130": [2.35, 1.09, 4.06], "O194": [2.24, 2.72, 4.17], "O204": [-0.05, 4.07, 3.76], "Si161": [1.56, 5.49, -0.93], "Si167": [-1.28, 4.83, 3.0], "O189": [2.92, 5.13, -0.16], "Si176": [1.44, 4.12, 4.42], "O230": [2.16, 5.35, 3.68]}, "top, those over 0.1 Å from the start": {"H260": [0.0, 0.0, 0.0], "H134": [-0.3, -0.53, -0.67], "S258": [0.4, 1.26, 1.18], "H259": [1.68, 0.88, 1.37], "Si133": [-0.11, -1.56, -2.0], "O244": [0.0, 2.03, -1.6], "Si140": [0.91, 2.59, -0.42], "O211": [2.6, 0.24, -1.84], "O197": [-2.77, 1.6, 1.29], "O200": [2.48, 2.48, -0.68], "O250": [0.87, 0.59, 3.91], "O224": [0.61, 4.14, -0.18], "O245": [-1.62, 1.45, 3.7], "O209": [-1.92, 2.97, -3.03], "Si161": [1.56, 5.36, -0.73], "O189": [3.01, 5.19, -0.07]}, "end, those over 0.1 Å from the start": {"H260": [-0.62, -1.24, 1.52], "H134": [-0.6, -0.92, 0.84], "S258": [0.46, 2.33, 1.61], "H259": [0.45, 1.0, 1.44], "O244": [-0.07, 1.64, -1.24], "Si140": [0.86, 2.62, -0.39], "O211": [2.84, 0.16, -2.17], "O200": [2.41, 2.26, -0.67], "O224": [0.59, 4.15, -0.8], "O204": [-0.1, 4.15, 3.91]}}, "run_times": ["r²SCAN relaxation in our DFT code (257 atoms): 65 s on 16 vCPUs (AMD EPYC).", "r²SCAN single point with a search for lower states in our DFT code, 5 runs (256 to 259 atoms): 113 to 601 s each on 16 vCPUs (AMD EPYC).", "sketches of the reaction's routes from a model of springs: 5 s on 2 vCPUs (AMD EPYC).", "searches for saddles and their ends with a learned potential, and not DFT (259 atoms): 84 s on one shared H100.", "r²SCAN single point in our DFT code, 5 runs (259 atoms): 64 to 434 s each on 16 vCPUs (AMD EPYC, AMD EPYC 9755, Intel Xeon).", "r²SCAN relaxation of a reaction's end in our DFT code, 12 runs (256 to 259 atoms): 98 to 1,375 s each on 16 vCPUs (AMD EPYC, AMD EPYC 9755, Intel Xeon).", "r²SCAN relaxation of a reaction's end in our DFT code (259 atoms): 31 s on one H100.", "search of the reaction's routes with the learned potential PET-MAD (259 atoms): 888 s on 16 vCPUs (AMD EPYC).", "r²SCAN elastic band in our DFT code, 2 runs (259 atoms): 5,113 to 5,315 s each on 32 vCPUs (Intel Xeon).", "HSE06 relaxation in our DFT code (257 atoms): 22 s on one H200.", "HSE06 single point with a search for lower states in our DFT code, 2 runs (256 to 257 atoms): 31 to 37 s each on one H200.", "HSE06 relaxation of a reaction's end in our DFT code, 2 runs (259 atoms): 25 to 32 s each on one H100.", "HSE06 elastic band in our DFT code (259 atoms): 869 s on one H100.", "HSE06 single point with a search for lower states in our DFT code, 3 runs (259 atoms): 38 to 48 s each on one H100.", "HSE06 relaxation of a reaction's end in our DFT code (256 atoms): 21 s on one H200.", "HISS single point with a search for lower states in our DFT code, 3 runs (259 atoms): 49 to 62 s each on one H100.", "HISS single point with a search for lower states in our DFT code, 2 runs (256 to 257 atoms): 46 to 52 s each on one H200.", "RPBE single point with a search for lower states in our DFT code, 5 runs (256 to 259 atoms): 91 to 296 s each on 16 vCPUs (AMD EPYC).", "r²SCAN+rVV10 single point with a search for lower states in our DFT code, 5 runs (256 to 259 atoms): 157 to 398 s each on 16 vCPUs (AMD EPYC, Intel Xeon).", "LC-ωPBE single point with a search for lower states in our DFT code (259 atoms): 5,289 s on 32 vCPUs (AMD EPYC).", "LC-ωPBE single point with a search for lower states in our DFT code, 2 runs (256 to 257 atoms): 85 to 88 s each on one H200.", "LC-ωPBE single point with a search for lower states in our DFT code, 2 runs (259 atoms): 129 to 149 s each on one H100.", "r²SCAN displacements of hydrogen in our DFT code, 3 runs (259 atoms): 1,005 to 1,772 s each on 16 vCPUs (AMD EPYC, Intel Xeon)."]}